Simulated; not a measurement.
{"formula": "InVTe3", "space_group": "P2_1/m", "property": "relaxed structure and formation energy", "method": {"name": "r²SCAN+rVV10", "program": "dft"}, "notes": ["The values with spin–orbit coupling rest on a further run, with no atom moved and the spins started along c. All the others leave it out.", "The hull is built from a list of measured and predicted phases of these elements, in the same method. Most of those were relaxed by a learned potential and then loosely by DFT, which in a few left the potential's cell as it was.", "In our tests the cohesive energies of 22 transition metals missed by 0.4 eV per atom on average, and a compound carries its elements' errors in proportion.", "A label such as Te1 counts that element's sites, in the structure's order.", "The formation energy is relative to fcc In, bcc V and trigonal Te.", "Our list of phases has no other structure of this formula, so none was compared.", "Its gap is called direct or indirect in the zone of the magnetic cell, which is twice as large as the crystal's primitive cell and folds its bands.", "Without a U, the gap in r²SCAN+rVV10 of a compound with moments on an open d shell can be several times too narrow.", "r²SCAN+rVV10 can choose the wrong magnetic order, or give one to a crystal that really has none."], "structure": {"cell": {"a": 7.367, "b": 4.179, "c": 9.494, "beta": 94.15}, "sites": [["In", "2e", 0.1745, 0.25, 0.4026], ["V", "2e", 0.4158, 0.25, 0.871], ["Te", "2e", 0.0699, 0.25, 0.6886], ["Te", "2e", 0.5239, 0.25, 0.3199], ["Te", "2e", 0.7474, 0.25, 0.9879]], "relaxed_in": "r²SCAN+rVV10", "before_relaxation": {"source": "a calculated one from the Alexandria database", "space_group": "P2_1/m", "cell": {"a": 7.474, "b": 4.212, "c": 9.568, "beta": 94.18}, "sites": [["In", "2e", 0.1699, 0.25, 0.3968], ["V", "2e", 0.4176, 0.25, 0.8713], ["Te", "2e", 0.0796, 0.25, 0.689], ["Te", "2e", 0.5218, 0.25, 0.3156], ["Te", "2e", 0.744, 0.25, 0.9909]]}}, "values": {"formation_energy_eV_per_atom": -0.452, "energy_above_hull_meV_per_atom": 55, "cohesive_energy_eV_per_atom": 3.47, "band_gap_eV": 0.39, "gap_is_direct": false, "least_direct_gap_eV": 0.49, "density_g_per_cm3": 6.25, "volume_Å3_per_atom": 29.16, "magnetic_order": "antiferromagnetic", "kind_of_order_is_decided_in_this_method": true, "net_moment_μB_per_formula_unit": 0.0, "formation_energy_with_spin_orbit_eV_per_atom": -0.447, "band_gap_with_spin_orbit_eV": 0.39, "dimensions_of_bonding": 3, "is_polar": false, "nearest_neighbours_Å": {"V–Te": 2.61, "In–Te": 2.75}, "neighbours": {"In": "4 Te (1 at 2.75, 2 at 2.85 and 1 at 2.88 Å) [InTe₄, with angles of 94, 95, 120 and 126°]", "V": "6 Te at 2.61 to 2.98 Å [VTe₆ octahedron, uneven bonds, angles 78 to 103°]", "Te1": "3 In (2 at 2.85 and 1 at 2.88 Å) and 1 V at 2.98 Å", "Te2": "1 In at 2.75 Å and 2 V at 2.82 Å", "Te3": "3 V (1 at 2.61 and 2 at 2.80 Å)"}, "shortest_distances_of_other_pairs_Å": {"V–V": 3.39, "In–In": 3.88}, "lowest_mixture_of_other_formulas": [{"formula": "In2VTe4", "space_group": "P-3m1", "share_of_atoms": 0.7, "formation_energy_eV_per_atom": -0.49, "structure_is_from": "our own calculations"}, {"formula": "VTe2", "space_group": "Pa-3", "share_of_atoms": 0.3, "formation_energy_eV_per_atom": -0.547, "structure_is_by_analogy": true}], "energy_above_that_mixture_meV_per_atom": 55}, "notes_on_the_results": {"notes": ["DFT reaches this structure both by itself and after a learned potential has taken the relaxation's first steps. No distortion of lower symmetry was looked for, except any that an order of spins or orbitals brings, so the crystal may be unstable against one.", "Through its 4 Te, In shares edges with 2 In, and corners with 2 In (In–Te–In 94°) and 5 V. Through its 6 Te, V shares edges with 4 V, and corners with 5 In."], "on_the_method": {"known_error": "On compounds with a large volume per atom in our tests, it missed measured formation enthalpies by 0.06 eV per atom and volumes by 1.7% on average. Its competing phases and elements may have used any of our builds. Put on one zero, their energies agreed within 0.13 meV per atom in nine of ten, but about one magnetic run in fifty ended in another state."}}, "run_times": {"relaxation_and_ground_state": ["The learned potential PET-OMat, first guess at the structure, which DFT may not use (10 atoms): 11 s on 4 vCPUs (AMD EPYC).", "r²SCAN+rVV10 single point, 2 runs (10 atoms, 36 k-points, spin-polarised): 18 to 19 s each on 4 vCPUs (AMD EPYC).", "r²SCAN+rVV10 single point, 19 runs: from 8 s (10 atoms, 168 k-points, light settings) to 80 s (20 atoms, 160 k-points, spin-polarised) on 16 vCPUs (AMD EPYC), summing to 6.9 min.", "r²SCAN+rVV10 relaxation, 2 runs (10 atoms, spin-polarised): 17 s (60 k-points, 6 steps) and 40 s (140 k-points, 9 steps) on 16 vCPUs (AMD EPYC).", "r²SCAN+rVV10 single point with band energies, 4 runs (20 atoms, spin-polarised): from 15 s (24 k-points, bands at 13 k-points) to 92 s (160 k-points, bands at 102 k-points) on 16 vCPUs (AMD EPYC), summing to 4.0 min.", "r²SCAN+rVV10+SOC single point with band energies (20 atoms, 24 k-points, bands at 13 k-points): 67 s on 16 vCPUs (AMD EPYC).", "Together these used 3.5 vCPU-hours."]}}